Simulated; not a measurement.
{"formula": "CaLaFeTaO6", "space_group": "Pc", "property": "a calculation that gave no result", "of": {"calculation": "a switching path"}, "method": {"name": "a switching path, for the crystal as relaxed in r²SCAN+U (U = 2.5 eV on Fe)", "program": "The DFT code for the ground state"}, "notes": ["The remaining notes are on the crystal's structure and ground state.", "In our tests on oxides, the gap in r²SCAN with a U missed measured ones by 0.5 eV on average, and was about as often too wide as too narrow.", "r²SCAN+U can choose the wrong magnetic order, or give one to a crystal that really has none."], "caution": "The crystal's structure or ground state is in some doubt; see the notes after the results.", "structure": {"cell": {"a": 5.588, "b": 5.774, "c": 9.545, "beta": 125.11}, "sites": [["Ca", "2a", 0, 0.1927, 0], ["La", "2a", 0.469, 0.3012, 0.4962], ["Fe", "2a", 0.2345, 0.2504, 0.7487], ["Ta", "2a", 0.7323, 0.2462, 0.2466], ["O", "2a", 0.0659, 0.0559, 0.2953], ["O", "2a", 0.3962, 0.4349, 0.1995], ["O", "2a", 0.4934, 0.0354, 0.6987], ["O", "2a", 0.5884, 0.2763, 0.0026], ["O", "2a", 0.8873, 0.2175, 0.4938], ["O", "2a", 0.9688, 0.4657, 0.7997]], "relaxed_in": "r²SCAN+U (U = 2.5 eV on Fe)", "starting_structure": "a calculated one from the Materials Project"}, "ground_state": {"method": "r²SCAN+U", "program": "dft", "energy_above_hull_meV_per_atom": 0, "magnetic_order": "antiferromagnetic"}, "notes_on_the_results": {"notes": ["The polarisation would be the change from a reference, a non-polar structure halfway to the reversed crystal, and each one that DFT was given couldn't be relaxed, or changed too far as it relaxed. The search found only far references, which take a large shear, or a shift of over 1.2 Å for some atom or 0.56 Å as a root mean square. A real crystal may well not switch by so long a route. Of four far references that were found, DFT was given only the one that a learned potential, PET-OMat, chose after relaxing each itself. No value here is the potential's.", "The remaining notes are on the crystal's structure and ground state.", "The lowest calculated mixture of competing phases rests on the fitted energy of Fe, with which that metal's compounds are usually off by 0.1 eV for each of its atoms, and seldom by over 0.3. Alloys and other metal-rich compounds of Fe are left out in r²SCAN+U, and one of them might lower the mixture."]}, "run_times": {"this_calculation": ["The learned potential PET-OMat, screening of polarisation-switching paths (40 atoms, 4 paths): 1.9 min on 4 vCPUs (AMD EPYC).", "r²SCAN+U relaxation, 4 runs (40 atoms, spin-polarised): from 26 s (18 k-points, 2 steps) to 3.0 min (16 k-points, 17 steps) on 16 vCPUs (Intel Xeon), summing to 7.4 min.", "r²SCAN+U single point, 2 runs (40 atoms, 72 k-points, spin-polarised): 57 to 58 s each on 16 vCPUs (Intel Xeon).", "Together these used 2.6 vCPU-hours."]}}